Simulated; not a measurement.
{"formula": "GaAs", "space_group": "F-43m", "property": "the elastic constants, and the bulk, shear and Young's moduli, in a hybrid", "method": {"name": "small strains in a hybrid, starting from the crystal as relaxed in PBE0", "program": "dft", "run_in": "PBE0", "as_run": ["The DFT code strained the relaxed crystal in PBE0. Its stresses are corrected for a coarse k-mesh by runs of r²SCAN."], "in_general": "The crystal is strained slightly along each independent direction, in the hybrid that relaxed it and its own magnetic order. Each cell's atoms are relaxed on a coarse k-mesh, and r²SCAN's change of stress on a fine one corrects for that, except in a magnetic or correlated insulator, or where a strain nearly closes r²SCAN's gap. The moduli are Hill's means at 0 K. The DFT code relaxes the crystal and each strained cell's atoms, and gives the stresses. Our own scripts combine them and fit the constants."}, "notes": ["The DFT code strained the relaxed crystal in PBE0. Its stresses are corrected for a coarse k-mesh by runs of r²SCAN."], "values": {"bulk_modulus_in_GPa": 74, "shear_modulus_in_GPa": 48, "Young's_modulus_in_GPa": 119}, "structure": {"cell": {"a": 5.676}, "sites": [["Ga", "4a", 0, 0, 0], ["As", "4c", 0.25, 0.25, 0.25]], "relaxed_in": "PBE0", "starting_structure": "a measured one from the Crystallography Open Database"}, "notes_on_the_results": {"notes": ["Elastic constants in GPa (atoms relaxed under strains of about 1%): C₁₁ = 119, C₁₂ = 51.0, C₄₄ = 60.9.", "A polycrystal, by Hill's mean: bulk modulus 73.6 GPa, shear modulus 48.2 GPa, Young's modulus 119 GPa, Poisson's ratio 0.23.", "Held at the hybrid's lattice and not its own, and with its atoms relaxed, r²SCAN gives a bulk modulus of 70.8 GPa and a shear modulus of 47.4 GPa."]}, "run_times": {"this_calculation": ["r²SCAN relaxation in a fixed cell for the elastic constants, 3 runs (2 atoms, 10×10×10 k-mesh): from 5 s (1 step) to 26 s (3 steps) on 4 vCPUs (AMD EPYC), summing to 47 s.", "PBE0 relaxation in a fixed cell for the elastic constants, 2 runs (2 atoms, 6×6×6 k-mesh, 2 steps): 15 to 31 s each on 16 vCPUs (AMD EPYC).", "r²SCAN single point for the elastic constants, 4 runs (2 atoms): from 3 s (6×6×6 k-mesh) to 10 s (10×10×10 k-mesh) on 4 vCPUs (AMD EPYC), summing to 26 s.", "Together these used 17 vCPU-minutes."]}}